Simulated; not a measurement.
{"material": "amorphous Nd₀.₉La₀.₁O₁.₅ on 4H-SiC", "family": "amorphous insulators on GaN and silicon carbide", "design": {"channel": "4H-SiC", "host": "Nd", "guest": "La", "share": 0.1, "nitrogen": 0}, "what": "one cell of amorphous Nd₀.₉La₀.₁O₁.₅", "formula": "La4Nd34O57", "method": "Quenched from the melt with the learned potential PET-MAD, which also gave the vibrations, and relaxed with its cell in r²SCAN (our DFT code). The gap with vibrations is from one snapshot, so its difference from the gap at rest is noisy. A gap is at Γ. It passes over one filled level for every 20 anions, and up to as many empty ones that are spread over fewer than ten atoms. The optical permittivity is from r²SCAN in VASP.", "check_against_measurements": {"summary": "Barriers for holes were compared with 18 photoemission values from three groups, mostly of simple oxides on GaN. A change of insulator within one group's values was 0.63 eV off, against 1.03 eV for predicting no change, but among the metal oxides alone it was hardly better than predicting no change. Barriers for electrons failed the same check (1.6 eV off, no better than no change), and oxynitrides, the interface's own dipole and the other properties are unchecked.", "properties": {"barrier for holes": {"bar": "missed, with an error in a change of 0.63 eV, where 0.5 was allowed and predicting no change gives 1.03", "least_change_taken_as_resolved": "0.65 eV"}}, "failed": {"barrier for electrons": "an error in a change of 1.63 eV, against a bar of 0.50 and 1.60 for predicting no change"}}, "known_limit": "Against 12 measured cases on GaN and SiC, ten of this method's conduction edges were within about 0.8 eV, as often high as low. MgO's was about 3 eV too low, and that of an oxide of Al and Ti 1.5 eV too high. So a change in the barrier for electrons between insulators was no better than predicting none. Where our DFT code holds a lanthanide's 4f shell in the core, it uses pslibrary's PAW files with an added f projector. That projector was set by agreement with VASP, so a repeat in VASP isn't wholly independent.", "caveats": ["The learned potential treated Nd as La. DFT has Nd with its 4f shell in the core, so the edges leave out any 4f levels.", "By our own rule, a cell is partly crystallised if its cations' strongest Bragg peak is over half a perfect crystal's. Glassy ones have 0.15 to 0.4 of it, and some lie between.", "The hybrid's gaps of these glasses can miss those of real films by about 2 eV either way. Silica's is 9.9 eV against a measured 8.9 (Afanas'ev and Stesmans, 2000), and MgO's barriers on GaN are 2.3 eV for holes and 0.1 for electrons, against a measured 1.2 and 2.8 (Supardan and colleagues, 2019)."], "quench_ps": 13.8, "partly_crystallised": false, "density_g_cm3": 6.486, "optical_permittivity_zz": 4.148, "gap_ev": {"r2scan": 3.595, "hse06": 4.531, "dielectric_dependent_pbe0": 5.188, "dielectric_dependent_pbe0_with_vibrations": 4.873}, "cations": {"La": {"anions_around": 6.0, "median_bond_angstrom": 2.483}, "Nd": {"anions_around": 6.176, "median_bond_angstrom": 2.402}}, "largest_force_left_ev_angstrom": 0.035, "structure_from_learned_potential": {"lattice_angstrom": [[11.943, 0.0, 0.0], [0.0, 11.943, 0.0], [0.0, 0.0, 11.943]], "sites_fractional": [["O", 0.8929, 0.1349, 0.629], ["La", 0.606, 0.8477, 0.7164], ["Nd", 0.3239, 0.8915, 0.8287], ["O", 0.0085, 0.5895, 0.776], ["Nd", 0.07, 0.8749, 0.9711], ["Nd", 0.0713, 0.4965, 0.3479], ["O", 0.379, 0.0524, 0.9222], ["O", 0.7263, 0.3667, 0.5862], ["Nd", 0.9315, 0.4636, 0.6434], ["O", 0.2427, 0.5077, 0.9383], ["Nd", 0.523, 0.3371, 0.5339], ["Nd", 0.3729, 0.4594, 0.7986], ["Nd", 0.4435, 0.963, 0.4718], ["O", 0.4822, 0.8172, 0.9146], ["O", 0.4192, 0.6106, 0.1174], ["Nd", 0.5447, 0.3033, 0.9885], ["O", 0.5286, 0.1403, 0.5506], ["Nd", 0.4654, 0.4645, 0.2436], ["Nd", 0.2776, 0.1871, 0.0184], ["O", 0.9518, 0.3746, 0.4681], ["O", 0.2726, 0.5428, 0.6387], ["O", 0.6111, 0.4306, 0.1206], ["O", 0.5351, 0.7939, 0.5296], ["O", 0.6001, 0.3239, 0.3528], ["Nd", 0.6605, 0.5112, 0.7322], ["O", 0.0877, 0.3637, 0.7331], ["Nd", 0.7943, 0.4216, 0.0521], ["Nd", 0.0668, 0.4546, 0.9173], ["Nd", 0.7563, 0.0417, 0.9765], ["O", 0.5395, 0.4926, 0.8937], ["O", 0.0207, 0.6894, 0.0002], ["Nd", 0.0715, 0.1742, 0.782], ["O", 0.5877, 0.2913, 0.7732], ["Nd", 0.7745, 0.4199, 0.3878], ["Nd", 0.4104, 0.6453, 0.5161], ["O", 0.6292, 0.9913, 0.3689], ["Nd", 0.9998, 0.236, 0.1485], ["O", 0.7325, 0.2464, 0.9674], ["O", 0.0993, 0.2506, 0.9685], ["Nd", 0.8993, 0.9566, 0.7239], ["O", 0.5896, 0.0937, 0.0826], ["O", 0.6124, 0.8169, 0.1281], ["O", 0.8496, 0.0879, 0.1403], ["O", 0.2781, 0.0418, 0.4083], ["Nd", 0.1577, 0.965, 0.561], ["Nd", 0.2436, 0.6612, 0.06], ["O", 0.8004, 0.6062, 0.6122], ["O", 0.8193, 0.3153, 0.2269], ["O", 0.1276, 0.985, 0.7789], ["O", 0.9046, 0.1127, 0.861], ["O", 0.0421, 0.9873, 0.3979], ["Nd", 0.4594, 0.1481, 0.7492], ["O", 0.1859, 0.1057, 0.1784], ["Nd", 0.9317, 0.6836, 0.1726], ["Nd", 0.5777, 0.6591, 0.0042], ["O", 0.3777, 0.2858, 0.8886], ["O", 0.6827, 0.036, 0.7689], ["O", 0.364, 0.304, 0.657], ["O", 0.2746, 0.8086, 0.5634], ["O", 0.7851, 0.6187, 0.0411], ["O", 0.4142, 0.8827, 0.2815], ["O", 0.9868, 0.4234, 0.0972], ["O", 0.2544, 0.8711, 0.0692], ["La", 0.7718, 0.244, 0.7706], ["Nd", 0.6071, 0.787, 0.3172], ["O", 0.6725, 0.6931, 0.818], ["Nd", 0.9907, 0.1867, 0.4607], ["La", 0.2867, 0.2164, 0.3152], ["Nd", 0.4656, 0.9336, 0.0878], ["O", 0.1265, 0.635, 0.225], ["Nd", 0.6778, 0.1742, 0.2436], ["O", 0.7699, 0.8846, 0.5947], ["O", 0.1427, 0.1716, 0.5869], ["O", 0.013, 0.8311, 0.6141], ["Nd", 0.8862, 0.7283, 0.5003], ["O", 0.3448, 0.3844, 0.4145], ["O", 0.3868, 0.2806, 0.1554], ["Nd", 0.8631, 0.6759, 0.8709], ["O", 0.045, 0.5873, 0.5251], ["O", 0.1989, 0.7527, 0.8647], ["O", 0.8321, 0.4354, 0.8352], ["Nd", 0.8857, 0.9615, 0.2843], ["O", 0.8948, 0.564, 0.327], ["O", 0.5311, 0.6022, 0.3649], ["La", 0.2005, 0.9242, 0.2544], ["O", 0.0165, 0.8741, 0.1652], ["O", 0.5022, 0.5182, 0.6288], ["Nd", 0.1451, 0.6865, 0.6788], ["O", 0.8196, 0.1295, 0.3854], ["O", 0.1074, 0.2913, 0.3142], ["Nd", 0.2134, 0.3663, 0.5734], ["O", 0.8783, 0.8717, 0.8986], ["O", 0.4401, 0.9597, 0.6839], ["Nd", 0.7101, 0.0659, 0.5314], ["O", 0.8117, 0.7888, 0.3209]]}, "structure_after_r2scan": {"lattice_angstrom": [[12.049, 0.065, 0.142], [0.065, 11.72, 0.068], [0.142, 0.068, 11.554]], "sites_fractional": [["O", 0.89, 0.1343, 0.6288], ["La", 0.6016, 0.8474, 0.7245], ["Nd", 0.322, 0.8915, 0.8394], ["O", 0.0085, 0.5918, 0.7708], ["Nd", 0.0676, 0.8611, 0.9628], ["Nd", 0.0594, 0.4925, 0.3417], ["O", 0.3755, 0.0531, 0.9314], ["O", 0.7243, 0.3774, 0.5817], ["Nd", 0.9304, 0.466, 0.6426], ["O", 0.2448, 0.5001, 0.939], ["Nd", 0.525, 0.3367, 0.5397], ["Nd", 0.3792, 0.4567, 0.7981], ["Nd", 0.4456, 0.967, 0.4754], ["O", 0.4805, 0.8144, 0.9143], ["O", 0.416, 0.6086, 0.1213], ["Nd", 0.5448, 0.3071, 0.9961], ["O", 0.533, 0.1378, 0.5553], ["Nd", 0.4686, 0.4645, 0.249], ["Nd", 0.2775, 0.1963, 0.0182], ["O", 0.942, 0.3735, 0.4661], ["O", 0.2743, 0.5423, 0.6402], ["O", 0.6137, 0.4391, 0.1215], ["O", 0.5365, 0.7963, 0.5313], ["O", 0.6004, 0.3213, 0.3533], ["Nd", 0.6586, 0.513, 0.7316], ["O", 0.0785, 0.3646, 0.7305], ["Nd", 0.7942, 0.4206, 0.0491], ["Nd", 0.0694, 0.463, 0.9144], ["Nd", 0.7573, 0.037, 0.9794], ["O", 0.5378, 0.4935, 0.8956], ["O", 0.0175, 0.6762, 0.9908], ["Nd", 0.0646, 0.1742, 0.7843], ["O", 0.587, 0.3001, 0.763], ["Nd", 0.7715, 0.4193, 0.3843], ["Nd", 0.4139, 0.6488, 0.5154], ["O", 0.6274, 0.9944, 0.3692], ["Nd", 0.9984, 0.2363, 0.1456], ["O", 0.7283, 0.2465, 0.9714], ["O", 0.1003, 0.2493, 0.9658], ["Nd", 0.9024, 0.955, 0.7212], ["O", 0.5903, 0.0921, 0.0859], ["O", 0.619, 0.8196, 0.1236], ["O", 0.8517, 0.0855, 0.1397], ["O", 0.2817, 0.0408, 0.4124], ["Nd", 0.1606, 0.9669, 0.5615], ["Nd", 0.2458, 0.6555, 0.0593], ["O", 0.8061, 0.6181, 0.6325], ["O", 0.822, 0.313, 0.2243], ["O", 0.123, 0.9827, 0.7791], ["O", 0.9015, 0.1108, 0.8633], ["O", 0.0473, 0.992, 0.3962], ["Nd", 0.467, 0.1455, 0.7571], ["O", 0.1921, 0.1041, 0.1789], ["Nd", 0.9281, 0.6838, 0.1684], ["Nd", 0.5806, 0.6548, 0.0109], ["O", 0.3893, 0.2846, 0.8907], ["O", 0.6724, 0.0435, 0.7745], ["O", 0.3635, 0.2966, 0.6599], ["O", 0.2767, 0.8065, 0.5546], ["O", 0.7834, 0.6185, 0.044], ["O", 0.4197, 0.8859, 0.2798], ["O", 0.9824, 0.4251, 0.0939], ["O", 0.2528, 0.8647, 0.0605], ["La", 0.7679, 0.2442, 0.7701], ["Nd", 0.6131, 0.7922, 0.3186], ["O", 0.6684, 0.6919, 0.8239], ["Nd", 0.9886, 0.1871, 0.4606], ["La", 0.2836, 0.2174, 0.318], ["Nd", 0.4705, 0.9338, 0.088], ["O", 0.1215, 0.6327, 0.2175], ["Nd", 0.6831, 0.1698, 0.2451], ["O", 0.7737, 0.8861, 0.596], ["O", 0.1385, 0.1724, 0.5838], ["O", 0.0159, 0.8325, 0.6094], ["Nd", 0.8892, 0.7283, 0.5018], ["O", 0.3467, 0.3908, 0.4137], ["O", 0.3901, 0.2839, 0.1554], ["Nd", 0.8578, 0.672, 0.8648], ["O", 0.046, 0.5849, 0.5199], ["O", 0.2001, 0.7458, 0.8568], ["O", 0.8267, 0.4399, 0.8347], ["Nd", 0.8954, 0.9614, 0.2854], ["O", 0.887, 0.5695, 0.3301], ["O", 0.5367, 0.6065, 0.3634], ["La", 0.2042, 0.9196, 0.2524], ["O", 0.0168, 0.8692, 0.1601], ["O", 0.5016, 0.5206, 0.6311], ["Nd", 0.1464, 0.685, 0.6707], ["O", 0.8228, 0.1259, 0.3853], ["O", 0.1027, 0.2926, 0.3095], ["Nd", 0.2179, 0.3662, 0.577], ["O", 0.8747, 0.8677, 0.897], ["O", 0.4303, 0.9599, 0.6879], ["Nd", 0.7113, 0.0634, 0.5326], ["O", 0.8123, 0.7938, 0.3228]]}, "run_times": ["r²SCAN and HSE06 on the channel's crystal in our DFT code (8 atoms): 8 s on 16 vCPUs (Intel Xeon).", "melt, quench and vibrations of the glass with PET-MAD, 6 runs (95 atoms): 1,257 to 1,837 s each on 4 vCPUs (AMD EPYC).", "r²SCAN relaxation of the glass in our DFT code, 6 runs (95 atoms): 198 to 1,116 s each on 16 vCPUs (Intel Xeon).", "levels of the glass in our DFT code, once with HSE06 and twice with dielectric-dependent PBE0, 6 runs (95 atoms): 333 to 996 s each on 16 vCPUs (AMD EPYC, Intel Xeon).", "melt and quench of the insulator on the channel with PET-MAD, 10 runs (265 atoms): 1,030 to 1,501 s each on 16 vCPUs (AMD EPYC).", "r²SCAN relaxation of the stack in our DFT code, 10 runs (361 atoms): 321 to 881 s each on 16 vCPUs (Intel Xeon)."]}